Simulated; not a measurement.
{"formula": "Zn11Sn", "space_group": "I4_1/amd", "property": "relaxed structure and formation energy", "method": {"name": "r²SCAN", "program": "dft", "known_error": "On alloys and other crystals with few anions or none in our tests, it missed measured formation enthalpies by 0.05 eV per atom and volumes by 1.5% on average. Its competing phases and elements may have used any of our builds. Put on one zero, their energies agreed within 0.13 meV per atom in nine of ten, but about one magnetic run in fifty ended in another state."}, "notes": ["A learned potential took the relaxation's first steps, and DFT finished it. No distortion of lower symmetry was looked for, except any that an order of spins or orbitals brings, so the crystal may be unstable against one.", "The values with spin–orbit coupling rest on a further run, with no atom moved. All the others leave it out.", "The hull is built from a list of measured and predicted phases of these elements, in the same method. Most of those were relaxed by a learned potential and then loosely by DFT, which in a few left the potential's cell as it was.", "The states at the Fermi level are averaged over about 0.1 eV.", "A label such as Zn1 counts that element's sites, in the structure's order.", "The formation energy is relative to hcp Zn and grey Sn.", "Our list of phases has no other structure of this formula, so none was compared.", "r²SCAN puts grey tin, the reference for Sn, about 0.1 eV per atom too far below white tin, the metal (against the real difference in Mehl et al., arXiv:2010.07168). So a metal's formation energy can be about 0.1 eV too high for each Sn atom, as our fit to measured intermetallics also finds, with a wide scatter. That changes its energy above the hull only where elemental Sn is a competing phase."], "structure": {"origin_choice": 2, "cell": {"a": 10.614, "c": 6.716}, "sites": [["Zn", "4a", 0, 0.75, 0.125], ["Zn", "8c", 0, 0, 0], ["Zn", "32i", 0.122, 0.0453, 0.6797], ["Sn", "4b", 0, 0.25, 0.375]], "relaxed_in": "r²SCAN", "before_relaxation": {"source": "a calculated one from the Alexandria database", "space_group": "I4_1/amd", "origin_choice": 2, "cell": {"a": 10.773, "c": 6.846}, "sites": [["Zn", "4a", 0, 0.75, 0.125], ["Zn", "8c", 0, 0, 0], ["Zn", "32i", 0.1215, 0.0454, 0.6785], ["Sn", "4b", 0, 0.25, 0.375]]}}, "values": {"formation_energy_eV_per_atom": 0.061, "energy_above_hull_meV_per_atom": 61, "cohesive_energy_eV_per_atom": 1.56, "band_gap_eV": 0.0, "states_at_fermi_level_per_eV_per_atom": 0.21, "unenhanced_sommerfeld_coefficient_mJ_per_K2_per_mol_of_atoms": 0.5, "density_g_per_cm3": 7.36, "volume_Å3_per_atom": 15.76, "magnetic_order": "none", "formation_energy_with_spin_orbit_eV_per_atom": 0.062, "band_gap_with_spin_orbit_eV": 0.0, "states_at_fermi_level_with_spin_orbit_per_eV_per_atom": 0.21, "dimensions_of_bonding": 3, "is_polar": false, "nearest_neighbours_Å": {"Zn–Zn": 2.56, "Zn–Sn": 3.25}, "neighbours": {"Zn1": "12 Zn (4 at 2.78 and 8 at 2.85 Å) and 2 Sn at 3.36 Å", "Zn2": "10 Zn (4 at 2.56, 4 at 2.61 and 2 at 2.78 Å)", "Zn3": "10 Zn at 2.56 to 2.90 Å and 2 Sn at 3.25 and 3.41 Å", "Sn": "18 Zn (8 at 3.25, 2 at 3.36 and 8 at 3.41 Å)"}, "lowest_mixture_of_other_formulas": [{"formula": "Zn", "share_of_atoms": 0.917}, {"formula": "Sn", "share_of_atoms": 0.083}], "energy_above_that_mixture_meV_per_atom": 61}, "notes_on_the_results": {"notes": ["The relaxed crystal is itself among the listed phases, one from Alexandria.", "No lower state came from starting with parallel spins."]}, "run_times": {"relaxation_and_ground_state": ["The learned potential PET-MAD, first guess at the structure, which DFT may not use (24 atoms): 15 s on 4 vCPUs (AMD EPYC).", "r²SCAN single point, 2 runs (24 atoms): 26 s (96 k-points, light settings) and 31 s (32 k-points, spin-polarised) on 4 vCPUs (Intel Xeon).", "r²SCAN single point, 2 runs (24 atoms, 96 k-points, spin-polarised, light settings): 13 s each on 16 vCPUs (Intel Xeon).", "r²SCAN relaxation, 2 runs (24 atoms): 24 s (96 k-points, 6 steps) and 40 s (256 k-points, 4 steps) on 16 vCPUs (Intel Xeon).", "r²SCAN single point with band energies (24 atoms, 160 k-points, bands at 81 k-points): 34 s on 16 vCPUs (Intel Xeon).", "r²SCAN single point with density of states (24 atoms, 45 k-points, 360-point k-mesh for the density of states): 21 s on 16 vCPUs (Intel Xeon).", "r²SCAN+SOC single point with density of states (24 atoms, 45 k-points, 360-point k-mesh for the density of states): 48 s on 16 vCPUs (Intel Xeon).", "Together these used 56 vCPU-minutes."]}}